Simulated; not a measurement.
{"formula": "LiBiSnTe3", "space_group": "P3m1", "property": "spin–orbit splittings at the band edges", "method": {"name": "r²SCAN with spin–orbit coupling", "program": "dft", "known_error": "In our tests on 11 semiconductors with no atom heavier than tellurium, r²SCAN's split-off energies were typically 5% under the measured ones (in Carrier and Wei, arXiv:cond-mat/0403409), while its gaps are usually too narrow, and its spin splittings have had only one test against measurement (Sakano et al., arXiv:1205.3005)."}, "notes": ["The bands, and so the gap, were made self-consistent with spin–orbit coupling, with no atom moved.", "Coordinates of k are in the reciprocal axes of the conventional cell.", "The remaining notes are on the crystal's structure and ground state.", "The ground state's two gaps alone don't show whether spin–orbit coupling has inverted the bands.", "Without spin–orbit coupling, the gap in r²SCAN+rVV10 of a compound of Pb, Bi or Po can be far wider than the real one, as it is in PbTe and Bi₂Te₃.", "With spin–orbit coupling a gap in r²SCAN+rVV10 is usually too narrow, unless the bands are inverted, so it needn't be nearer the real one than the gap without."], "caution": "Some of these results are doubtful; see the notes after them.", "values": {"r²SCAN_gap_without_the_coupling_eV": 0.69, "r²SCAN_gap_with_the_coupling_eV": 0.05, "valence_top_at": "near k = (0.13, 0, 0.41)", "conduction_bottom_at": "near k = (0.05, 0, 0.4)", "valence_spin_splitting_meV": 110, "conduction_spin_splitting_meV": 200, "conduction_spin_splitting_coefficient_α_eV_Å": 1.3}, "structure": {"cell": {"a": 4.4, "c": 10.856}, "sites": [["Li", "1a", 0, 0, 0], ["Bi", "1b", "1/3", "2/3", 0.3239], ["Sn", "1c", "2/3", "1/3", 0.6876], ["Te", "1a", 0, 0, 0.493], ["Te", "1b", "1/3", "2/3", 0.8431], ["Te", "1c", "2/3", "1/3", 0.1522]], "relaxed_in": "r²SCAN+rVV10", "starting_structure": "a calculated one, made by putting other elements into a structure from the Materials Project or the Crystallography Open Database and relaxing it with the learned potential PET-OMat"}, "ground_state": {"method": "r²SCAN+rVV10", "program": "dft", "energy_above_hull_meV_per_atom": 15, "magnetic_order": "none"}, "notes_on_the_results": {"notes": ["In so narrow a gap the coupling may have inverted the bands, which this calculation doesn't check.", "Without the coupling, the conduction edge at Γ has three levels within 281 meV. With it, the second pair of levels there lies 1.15 eV higher than the first, and the third 1.46 eV higher. The closest fit to one threefold level has a split-off energy of 1.28 eV. That doesn't count as a value, since the coupling may have carried them past the other edge.", "Without the coupling, the valence edge isn't a threefold level that lies clear of the other bands, so it gets no split-off energy.", "Spins at the valence edge: the band's two branches lie 114 meV apart. The edge is a valley away from the k-points at which time reversal makes them meet, so it has no linear coefficient. Of such points the band comes nearest to the edge at Γ, 101 meV lower, near which its branches part by 2αk, with α of 0.52 eV Å across [0 0 1] and next to nothing along it.", "Spins at the conduction edge: the band's two branches lie 204 meV apart. The edge lies 0.098 Å⁻¹ from A, where time reversal makes them meet, and 48 meV lower than the band there. Near A they part by 2αk, with a linear coefficient α of 1.30 eV Å across [0 0 1] and next to nothing along it. The edge's offset is partly in a direction with less splitting, and parts the levels only as 0.080 Å⁻¹ would at the largest α. The spins circle round the point at right angles to k, in Rashba's pattern. Their component along any one axis makes up at most 50% of their squared length, with each direction of k weighted by its splitting squared. Rashba's pattern makes up 100% of the spins' squared length, with the same weights."]}, "run_times": {"this_property": ["r²SCAN single point, 2 runs (6 atoms): 10 s (75 k-points) and 20 s (243 k-points) on 4 vCPUs (Intel Xeon).", "r²SCAN single point with band energies, 2 runs (6 atoms, 144 k-points): 14 s (bands at 3 k-points) and 26 s (bands at 69 k-points) on 4 vCPUs (Intel Xeon).", "r²SCAN+SOC single point with band energies (6 atoms, 72 k-points, with a search for the band edges over many further k-points): 27 s on 16 vCPUs (Intel Xeon).", "Together these used 12 vCPU-minutes."]}}